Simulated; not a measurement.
{"formula": "SrLa2Co", "space_group": "R3m", "property": "magnetic moments under pressure", "method": {"name": "r²SCAN, from cells of slightly less and more volume with the shape and atoms relaxed, at 0 K", "program": "dft", "known_error": "In our tests of r²SCAN on three strongly magnetic metals, the net moment's fall with pressure was within 12% of the measured one in two of them, but three times too small in YFe₂, and in 29 crystals whose d ln m/d ln V was 1 or more, another meta-GGA found no magnetic order in half, and typically differed by a factor of two in the rest."}, "notes": ["The remaining notes are on the crystal's structure and ground state.", "r²SCAN puts the magnetic metals Cr, Fe and Co too low in energy beside many of their compounds, so one that has been made can seem unstable, most of all where that element is among its competing phases.", "r²SCAN can give a metal moments that are too large, or that the real one lacks, and can choose the wrong order."], "caution": "The crystal's structure or ground state is in some doubt; see the notes after the results.", "values": {"log_moment_slope_with_log_volume": -0.32, "hydrostatic_bulk_modulus_GPa": 20.9}, "structure": {"cell": {"a": 4.119, "c": 30.017}, "sites": [["Sr", "3a", 0, 0, 0], ["La", "3a", 0, 0, 0.2166], ["La", "3a", 0, 0, 0.4543], ["Co", "3a", 0, 0, 0.8362]], "relaxed_in": "r²SCAN", "starting_structure": "a calculated one from the Alexandria database"}, "ground_state": {"method": "r²SCAN", "program": "dft", "energy_above_hull_meV_per_atom": 79, "magnetic_order": "ferromagnetic", "kind_of_order_is_decided_in_this_method": false}, "notes_on_the_results": {"notes": ["With 2% less and more volume (steps of 0.02 in ln V), and the shape and atoms relaxed, in the same magnetic order, the pressure changes by +0.43 and −0.40 GPa, which is a bulk modulus of 20.9 GPa. Each 1% of volume changes a by 0.21% and c by 0.57%.", "The integral of the spin density's size, which is 0.28 μB per atom, changes by +0.42% when squeezed and by −0.86% when stretched, so d ln m/d ln V is −0.32. The net moment changes by +0.008 and −0.013 μB per formula unit.", "The remaining notes are on the crystal's structure and ground state.", "The magnetic order is undecided, since a rougher run with opposed spins, which are slight within the atomic spheres, ended near or below parallel spins and wasn't followed up."]}, "run_times": {"this_property": ["r²SCAN relaxation in a fixed cell, 5 runs (4 atoms, 2,000 k-points, spin-polarised): from 53 s to 94 s (both of those: 3 steps) on 16 vCPUs (AMD EPYC), summing to 5.8 min."]}}